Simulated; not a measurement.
{"formula": "U2NpN6", "space_group": "C2/m", "property": "refractive index and optical absorption", "method": {"name": "r²SCAN by independent particles, moved to HSE06's gap, without excitons, local fields, phonons or spin–orbit coupling", "program": "dft", "known_error": "In our test on PbTe, whose gap spin–orbit coupling nearly closes, this method falsely made it a solar cell of 28% efficiency."}, "notes": ["Spin–orbit coupling, which is left out, splits a partly filled f shell, and may change the gap and this spectrum markedly.", "The onsets share the error of HSE06's gap. We have no test on such magnets, and in our tests on four magnetic dioxides of actinides HSE06 missed the measured gap by 0.3 eV on average.", "Coordinates of k are in the reciprocal axes of the conventional cell.", "The remaining notes are on the crystal's structure and ground state.", "A partly filled 5f shell has several states in r²SCAN, and a calculation can end in one that is up to 0.1 eV per atom above the lowest, with another gap and another ranking of the magnetic orders. An order of the 5f electrons can distort a crystal far more here than it really does: in our tests it strained a cubic one by 3.5%. In our tests against measurement, r²SCAN bound U₂N₃ too strongly, by 0.12 to 0.15 eV per atom, though it had UN's formation energy right.", "The ground state's moments on neptunium are the spins alone, without the orbital moments that spin–orbit coupling brings. The real moments on neptunium, and their order, may be quite different, or they may vanish.", "r²SCAN puts the filled 5f levels of neptunium too high and the empty ones too low, so the real gap may be much wider than r²SCAN's.", "The ground state's two gaps alone don't show whether spin–orbit coupling has inverted the bands.", "r²SCAN can choose the wrong magnetic order, or give one to a crystal that really has none."], "caution": "Some of these results are doubtful; see the notes after them.", "structure": {"cell": {"a": 12.169, "b": 3.73, "c": 5.275, "beta": 113.74}, "sites": [["U", "4i", 0.3341, 0, 0.3379], ["Np", "2a", 0, 0, 0], ["N", "4i", 0.1612, 0, 0.9378], ["N", "4i", 0.1728, 0, 0.4506], ["N", "4i", 0.4922, 0, 0.7422]], "relaxed_in": "r²SCAN", "starting_structure": "a calculated one from the Alexandria database"}, "values": {"refractive_index_at_long_wavelengths": 3.94, "electronic_permittivity": 15.5, "refractive_index_at_589_nm": 4.89, "refractive_index_at_589_nm_by_polarisation": {"nearly perpendicular to the ab plane": 4.34, "at 10° from a": 4.98, "along b": 5.31}, "birefringence_at_long_wavelengths": 0.352, "birefringence_at_589_nm": 0.975, "abbe_number": null, "onset_of_direct_absorption_at_1_per_μm_eV": 1.66, "onset_above_band_gap_eV": 0.64, "onset_of_direct_absorption_at_10_per_μm_eV": 1.83, "direct_absorption_at_589_nm_per_μm": 14, "efficiency_of_an_ideal_solar_cell_0.5_μm_thick_by_direct_absorption_percent": 18.0}, "ground_state": {"method": "r²SCAN", "program": "dft", "energy_above_hull_meV_per_atom": 59, "magnetic_order": "ferromagnetic"}, "notes_on_the_results": {"notes": ["Spin–orbit coupling takes much of r²SCAN's gap, so this spectrum, which lacks it, may be far from the real one.", "Every transition is moved up by 1.07 eV, which makes the least direct gap 1.42 eV, as in HSE06. The band gap in HSE06 is 1.02 eV, and without phonons nothing is absorbed between the two.", "The transition across r²SCAN's least direct gap, at a point near k = (1.14, 0, −0.16), is weak: its Kane energy 2|p|²/m is 0.03 eV, as a mean over polarisations. No transition at that point up to 3.0 eV higher has a mean Kane energy of 1 eV.", "Some polarisation reaches 1 per μm at 1.43 eV, and at 1.74 eV all of them do, a spread of 0.31 eV. The first polarisation lies along b and the last at 49° from c, 90° apart. In between, the strongest absorption falls back to 1.0 per μm, at 1.64 eV.", "Up to 8 eV, the mean ε₂, smoothed by 0.1 eV, has a peak of 24 at 2.9 eV.", "Light of 589 nm lies above the direct gap, so the index there is the real part of a complex one, which we haven't tested and which can change fast with the wavelength. The mean index rises by 0.2718 from 656 to 486 nm, for an Abbe number of 14.4, which doesn't count, since the crystal absorbs at or near those wavelengths.", "Sunlight (AM1.5G) offers 47.0 mA/cm² above the band gap of 1.02 eV, of which a film 500 nm thick on a mirror, with no reflection at its front, absorbs 27.2 by direct transitions. With only the radiative loss of a perfect absorber with that gap, a film's efficiency would be 18.0%. With so indirect a gap a real film also absorbs with a phonon's help, as silicon does, and could be far more efficient. That is as uncertain as the absorption near the edge.", "The shift exceeds the gap that it corrects, so the strength of the absorption near the edge is uncertain. Where that absorption is strong, the index is uncertain too, even at long wavelengths. In a magnet one shift for all transitions is crude, and those within an ion's own shell, which colour many such crystals, are missing. With uranium and Np, spin–orbit coupling could lower the edge by anything from almost nothing to about 1.2 eV, and no value from this spectrum is corrected for that. If p, d or f levels of uranium and Np form a band edge, spin–orbit coupling mixes them, which can brighten a weak or forbidden transition, though not one that parity forbids, and can shrink the spread between polarisations. r²SCAN misplaces the f levels of uranium and Np, so the transitions from or to them are unreliable.", "The remaining notes are on the crystal's structure and ground state.", "The crystal's relaxation began in space group Immm with 9 atoms in the primitive cell, and didn't keep that symmetry."]}, "run_times": {"this_property": ["HSE06 single point with band energies, 3 runs (9 atoms, 72 k-points, spin-polarised): from 51 s (bands at 1 k-point) to 3.8 min (bands at 4 k-points) on 16 vCPUs, summing to 7.5 min.", "PBEsol+U single point, 2 runs (9 atoms, 36 k-points, spin-polarised): 21 to 33 s each on 4 vCPUs (Intel Xeon).", "PBEsol+U search for the lowest filling of the orbitals (9 atoms, 36 k-points, spin-polarised, light settings): 92 s on 4 vCPUs (Intel Xeon).", "r²SCAN single point with independent-particle optics, 2 runs (9 atoms, 360 k-points, spin-polarised): 16 s (1 k-point for the optics, 47 empty bands) and 3.5 min (62 empty bands, k·p interpolation between the k-points) on 16 vCPUs.", "Together these used 3.2 vCPU-hours."]}}